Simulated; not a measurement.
{"formula": "Cu3Fe4V6O24", "space_group": "P1", "property": "band gap", "method": {"name": "HSE06, without phonons or spin–orbit coupling", "program": "dft", "known_error": "In our tests on 44 magnetic insulators of 3d metals, HSE06 missed the measured gap, mostly an edge of absorption, by 0.7 eV on average, and was usually too wide."}, "notes": ["The least direct gap is taken within one spin.", "Excitations within a partly filled d shell can absorb light far below this gap.", "Coordinates of k are in the reciprocal axes of the conventional cell.", "The remaining notes are on the crystal's structure and ground state.", "r²SCAN+U can choose the wrong magnetic order, or give one to a crystal that really has none."], "caution": "The crystal's structure or ground state is in some doubt; see the notes after the results.", "values": {"band_gap_eV": 3.27, "gap_type": "between opposite spins", "valence_top_at": "zone-boundary point k = (0.5, 0, −0.5)", "conduction_bottom_at": "zone-boundary point k = (0, 0.5, 0)", "least_direct_gap_eV": 3.36, "least_direct_gap_at": "zone-boundary point k = (0.5, 0, −0.5)", "sizes_of_the_largest_moments_within_atomic_spheres_μB": {"Fe": 3.97, "Cu": 0.76, "O": 0.12}}, "structure": {"cell": {"a": 6.576, "b": 8.023, "c": 9.761, "alpha": 106.26, "beta": 103.54, "gamma": 102.26}, "sites": [["Cu", "1a", 0, 0, 0], ["Cu", "1a", 0.272, 0.7817, 0.2792], ["Cu", "1a", 0.7189, 0.2016, 0.7041], ["Fe", "1a", 0.048, 0.7075, 0.5144], ["Fe", "1a", 0.3857, 0.4454, 0.1114], ["Fe", "1a", 0.6251, 0.5515, 0.8929], ["Fe", "1a", 0.9627, 0.2984, 0.4951], ["V", "1a", 0.114, 0.6066, 0.8424], ["V", "1a", 0.2241, 0.156, 0.7733], ["V", "1a", 0.4193, 0.2362, 0.3856], ["V", "1a", 0.5957, 0.7736, 0.6282], ["V", "1a", 0.7835, 0.8464, 0.2328], ["V", "1a", 0.8958, 0.3962, 0.1679], ["O", "1a", 0.0066, 0.2111, 0.671], ["O", "1a", 0.0801, 0.5614, 0.6517], ["O", "1a", 0.1338, 0.5212, 0.1556], ["O", "1a", 0.1364, 0.8225, 0.9278], ["O", "1a", 0.1861, 0.9394, 0.6891], ["O", "1a", 0.211, 0.1916, 0.9577], ["O", "1a", 0.242, 0.2882, 0.478], ["O", "1a", 0.3189, 0.0168, 0.2723], ["O", "1a", 0.3354, 0.537, 0.9272], ["O", "1a", 0.3476, 0.742, 0.4977], ["O", "1a", 0.4475, 0.3633, 0.2733], ["O", "1a", 0.4787, 0.2689, 0.7698], ["O", "1a", 0.5281, 0.7287, 0.2298], ["O", "1a", 0.568, 0.6356, 0.7322], ["O", "1a", 0.6685, 0.2757, 0.5219], ["O", "1a", 0.6743, 0.4592, 0.0767], ["O", "1a", 0.7062, 0.9897, 0.7546], ["O", "1a", 0.7697, 0.7263, 0.5302], ["O", "1a", 0.7961, 0.8114, 0.0486], ["O", "1a", 0.8229, 0.0627, 0.3232], ["O", "1a", 0.8771, 0.1816, 0.0857], ["O", "1a", 0.8824, 0.4814, 0.8576], ["O", "1a", 0.9266, 0.4431, 0.3578], ["O", "1a", 0.9977, 0.7821, 0.3294]], "relaxed_in": "r²SCAN+U (U = 2.5 eV on Fe and 1 eV on V)", "starting_structure": "a measured one from the Crystallography Open Database"}, "ground_state": {"method": "r²SCAN+U", "program": "dft", "energy_above_hull_meV_per_atom": 0, "band_gap_eV": 1.18, "magnetic_order": "ferrimagnetic", "kind_of_order_is_decided_in_this_method": false}, "notes_on_the_results": {"notes": ["The valence top is in the majority spin, and the conduction bottom in the other.", "The remaining notes are on the crystal's structure and ground state.", "The crystal's relaxation began in space group P-1 with 37 atoms in the primitive cell, and didn't keep that symmetry.", "The magnetic order is undecided, since the lowest states are too close to rank with confidence.", "The gap depends on the order: in r²SCAN+U and on the same k-points, another state, with opposed spins and no net moment, has a gap that is 0.15 eV narrower."]}, "run_times": {"this_property": ["HSE06 single point with band energies (37 atoms, 20 k-points, bands at 7 k-points, spin-polarised): 3.3 min on 32 vCPUs (AMD EPYC)."]}}